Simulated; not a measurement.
{"formula": "MgRh2Sn", "space_group": "P4/mmm", "property": "Bader charges", "method": {"name": "r²SCAN, with Bader's analysis of the density", "program": "our DFT code", "known_error": "In our tests on over 100 crystals, our DFT code's and VASP's mean charges of an element differed by 0.01 e in the median, and by about 0.3 e at most, in perchlorates, where our DFT code's match a calculation with all the electrons."}, "notes": ["A Bader charge is not an oxidation state: in a salt it's usually smaller, and in an alloy it also counts how the atoms share the space.", "Our own script averages the atoms' charges, and gives any maximum of the density on a bond between two like atoms of a non-metal or metalloid to those atoms.", "Electrons between the atoms, as in an electride, count as an atom's unless the density has a maximum there.", "The values leave out spin–orbit coupling."], "values": {"mean_charges_e": {"Mg": 1.62, "Rh": -1.06, "Sn": 0.51}, "mean_basin_volumes_Å3": {"Mg": 5.1, "Rh": 20.3, "Sn": 16.5}}, "structure": {"cell": {"a": 4.354, "c": 3.285}, "sites": [["Mg", "1a", 0, 0, 0], ["Rh", "2e", 0, 0.5, 0.5], ["Sn", "1c", 0.5, 0.5, 0]], "relaxed_in": "r²SCAN", "starting_structure": "a calculated one from the Open Quantum Materials Database"}, "ground_state": {"method": "r²SCAN", "program": "our DFT code", "energy_above_hull_meV_per_atom": 32, "magnetic_order": "none"}, "notes_on_the_results": {"notes": ["The remaining notes are on the crystal's structure and ground state.", "The crystal lies 32 meV per atom above another structure of this formula, one from the Materials Project in space group Fm-3m."]}, "run_times": {"this_property": ["Our DFT code, r²SCAN single point with Bader charges (4 atoms, 3,380 k-points): 29 s on 4 vCPUs (Intel Xeon)."]}}